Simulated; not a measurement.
{"formula": "SiC", "space_group": "R3m", "property": "surface energy and band edges", "of": {"face": "(0 0 0 1)", "terminations": ["C, with Si at 0.63 Å beneath it as cut", "Si, with C at 0.63 Å beneath it as cut"]}, "method": {"name": "r²SCAN on a slab", "program": "our DFT code"}, "notes": ["The cut breaks 12.2 Si–C (1.89 Å) bonds per nm², for the two new faces together.", "The slab's two sides differ, so its energy and stress are their means, and any pair of numbers is in the order of the terminations.", "The slab is bare and stoichiometric. A learned potential (PET-OMat) chose its cut.", "The remaining notes are on the crystal's structure and ground state.", "The gap in r²SCAN is typically 20 to 30% too narrow, by our tests."], "caution": "Some of these results are doubtful; see the notes after them.", "values": {"mean_surface_energy_J_per_m2": null, "ionisation_energy_eV": null, "electron_affinity_eV": null}, "structure": {"cell": {"a": 3.078, "c": 37.775}, "sites": [["Si", "3a", 0, 0, 0], ["Si", "3a", 0, 0, 0.1334], ["Si", "3a", 0, 0, 0.2668], ["Si", "3a", 0, 0, 0.5334], ["Si", "3a", 0, 0, 0.7334], ["C", "3a", 0, 0, 0.05], ["C", "3a", 0, 0, 0.1833], ["C", "3a", 0, 0, 0.3167], ["C", "3a", 0, 0, 0.5835], ["C", "3a", 0, 0, 0.7835]], "relaxed_in": "r²SCAN", "starting_structure": "a calculated one from the Materials Project", "slab": {"atoms": 20, "thickness_A": 25.2, "surface_cell": {"a": 3.08, "b": 3.08, "gamma": 120.0}}}, "ground_state": {"method": "r²SCAN", "program": "our DFT code", "energy_above_hull_meV_per_atom": 0, "magnetic_order": "none"}, "notes_on_the_results": {"notes": ["As cut, the slab has an electric field inside, from a polar cut or from charge that passes between its sides, and it wasn't relaxed. Another termination of this face needn't have one. Such a field tilts a slab's levels, and makes its energy depend on its thickness. So its figures are unreliable, and none is given as a value.", "The remaining notes are on the crystal's structure and ground state.", "Another structure of this formula is level with the crystal within the error of its estimate. The estimate rests on a stored DFT result in VASP's r²SCAN, shifted by a fit to the scale of our DFT code's r²SCAN. Only the shift depends on a structure that a learned potential relaxed."], "on_the_method": {"known_error": "None applies, since it gives no value."}}, "run_times": {"this_property": ["The learned potential PET-OMat, first guess at the structure, which DFT may not use (10 atoms): 11 s on 4 vCPUs (AMD EPYC).", "The learned potential PET-OMat, screening and relaxations of candidate slabs, 5 runs (at most 128 atoms): from 22 s (1 face) to 9.7 min (14 faces) on 16 vCPUs (AMD EPYC), summing to 18 min.", "Our DFT code, r²SCAN relaxation in a fixed cell, 2 runs (cell with vacuum): 28 s (70 atoms, 8 k-points, 5 steps) and 43 s (110 atoms, 10 k-points, 4 steps) on 16 vCPUs (AMD EPYC).", "Our DFT code, r²SCAN single point, 18 runs: from 13 s (20 atoms, 324 k-points, cell with vacuum) to 2.9 min (120 atoms, 45 k-points, cell with vacuum) on 16 vCPUs (AMD EPYC), summing to 15 min.", "Our DFT code, r²SCAN single point, 8 runs: from 7 s (10 atoms, 98 k-points) to 22 s (10 atoms, 396 k-points) on 4 vCPUs (AMD EPYC), summing to 1.9 min.", "Our DFT code, r²SCAN single point with band energies (110 atoms, 18 k-points, bands at 22 k-points, cell with vacuum): 1.7 min on 16 vCPUs (AMD EPYC).", "Our DFT code, r²SCAN single point with band energies, 2 runs (10 atoms, bands at 1 k-point): 6 s (121 k-points) and 6 s (100 k-points) on 4 vCPUs (AMD EPYC).", "Our DFT code, HSE06 single point with band energies (10 atoms, 121 k-points, bands at 2 k-points): 12 s on 16 vCPUs (AMD EPYC).", "Our DFT code, HSE06 single point (70 atoms, 8 k-points, cell with vacuum): 14 min on 16 vCPUs (AMD EPYC).", "Together these used 13 vCPU-hours.", "These runs were for 7 cuts of its faces together."]}}